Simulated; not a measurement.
{"formula": "Ba3Sc2AmO9", "space_group": "P-3m1", "property": "Bader charges", "method": {"name": "r²SCAN, with Bader's analysis of the density", "program": "our DFT code", "known_error": "In our tests on over 100 crystals, our DFT code's and VASP's mean charges of an element differed by 0.01 e in the median, and by about 0.3 e at most, in perchlorates, where our DFT code's match a calculation with all the electrons."}, "notes": ["Sites are numbered by element in the order of the structure's list, and are given only where an element's atoms differ by 0.05 e or more.", "A Bader charge is not an oxidation state: in a salt it's usually smaller, and in an alloy it also counts how the atoms share the space.", "Our own script averages the atoms' charges, and gives any maximum of the density on a bond between two like atoms of a non-metal or metalloid to those atoms.", "The values leave out spin–orbit coupling.", "The remaining notes are on the crystal's structure and ground state.", "Nearly all the compounds of Am from which the hull is built are copies of like elements' compounds, so a missing competing phase is likelier than usual.", "A partly filled 5f shell has several states in r²SCAN, and a calculation can end in one that is up to 0.1 eV per atom above the lowest, with another gap and another ranking of the magnetic orders. In our tests against measurement, r²SCAN bound trivalent americium too weakly, by about 0.8 eV for each Am atom, and tetravalent by 0.4. So it can make americium divalent where it really isn't.", "r²SCAN puts the filled 5f levels of americium too high and the empty ones too low, so the real gap may be much wider than r²SCAN's, as it was by 1.5 to 2 eV in our tests of three dioxides.", "The ground state's two gaps alone don't show whether spin–orbit coupling has inverted the bands.", "r²SCAN can choose the wrong magnetic order, or give one to a crystal that really has none."], "caution": "The crystal's structure or ground state is in some doubt; see the notes after the results.", "values": {"mean_charges_e": {"Ba": 1.58, "Sc": 2.07, "Am": 2.48, "O": -1.26}, "charges_of_unlike_sites_e": {"O1": -1.39, "O2": -1.2}, "mean_basin_volumes_Å3": {"Ba": 22.6, "Sc": 8.3, "Am": 13.1, "O": 13.8}}, "structure": {"cell": {"a": 5.919, "c": 7.295}, "sites": [["Ba", "1a", 0, 0, 0], ["Ba", "2d", "1/3", "2/3", 0.3199], ["Sc", "2d", "1/3", "2/3", 0.8489], ["Am", "1b", 0, 0, 0.5], ["O", "3e", 0.5, 0, 0], ["O", "6i", 0.1642, 0.8358, 0.6629]], "relaxed_in": "r²SCAN", "starting_structure": "a guess, made by putting other elements into another crystal's structure, with its cell estimated from like compounds, by learned potentials and a fit to DFT's volumes"}, "ground_state": {"method": "r²SCAN", "program": "our DFT code", "energy_above_hull_meV_per_atom": 0, "magnetic_order": "antiferromagnetic", "kind_of_order_is_decided_in_this_method": false}, "notes_on_the_results": {"notes": ["The remaining notes are on the crystal's structure and ground state.", "The ground state's moments on americium are the spins alone, without the orbital moments that spin–orbit coupling brings. The real moments on americium, and their order, may be quite different, or they may vanish.", "The magnetic order is undecided, since the states that were compared may fill their orbitals differently.", "In its magnetic order, a distortion shifts atoms by up to 0.05 Å, which is averaged out in the structure that is given."]}, "run_times": {"this_property": ["Our DFT code, r²SCAN single point with Bader charges (30 atoms, 108 k-points, spin-polarised): 2.4 min on 16 vCPUs (Intel Xeon)."]}}